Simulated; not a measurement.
{"pair": "Ta–Ta", "atomic_numbers": [73, 73], "series": ["Short-range repulsion between Ta and another atom", "Short-range repulsion between two atoms of one element"], "about": "The energy of two neutral atoms as they're pushed together, over that of the separate atoms in the same method. It sets how an ion scatters and slows in plasma etching, sputtering and implantation. Each value is that of the lowest electronic state found with the nuclei at rest. A real collision can be too fast to stay in that state, and can eject electrons, and in a solid the neighbours change the last few eV.", "method": "All-electron calculations in PySCF, spin-unrestricted, with scalar relativity (spin-free X2C), Gaussian nuclei, density fitting and no spin–orbit coupling. The basis is Dyall's uncontracted all-electron triple-zeta one, to which we added even-tempered diffuse functions, and d and f functions in its gaps. It has no counterpoise correction. Of the functionals, r²SCAN is the main one, and only ωB97M-V has a term for dispersion.", "search": "At each distance r²SCAN searched the spins and the numbers of filled σ, π, δ and φ orbitals, in the like double-zeta basis, with real orbitals and the symmetry C2v. It moved one electron at a time, tried the neighbouring distances' configurations and orbitals, and tried opposite spins on the two atoms. The other methods ranked up to twelve of its configurations within 2 eV of its lowest, in that basis. Its own lowest few and each of theirs were then run in the triple-zeta basis, where each method gives its lowest. They all start from r²SCAN's orbitals, so they can miss a state that it puts higher or lacks, as where Hartree–Fock would part the two spins further, or slide into another of the same symmetry. No solution's stability was tested, so one may be a saddle point, and too high. For each free atom, up to eight within 2 eV were run in every method. A d-block atom was also run from every high-spin filling of its s and d orbitals, and of their hybrids. Under about 100 eV, Hartree–Fock then made a like search of its own for the pair, and gives the lower of its two results. MP2 and CCSD(T) weren't run on that search's states.", "formulas": "ZBL, Kr–C and Molière aren't calculations of this pair. They're the general screened Coulomb formulas that simulators of sputtering and implantation use, with the last two on Firsov's screening length, as in SDTrimSP's manual (Mutzke et al., report IPP 2019-02).", "numerical_checks": "A sample of 89 pairs was searched again, about twice as widely. Atoms with open d shells are the hardest to search, and there is one such atom in 39 of those pairs, and two in 14. Of the sample's 1845 distances, the second search was over 0.05 eV lower at 5 (at worst by 0.08 eV, for Mg–La at 2.2 Å, or 4% of its energy of 2.11 eV), and the first at 4 (at worst by 0.12 eV, for Br–Zr at 2 Å, or 7.1% of its energy of -1.67 eV). At 24 test geometries of 12 pairs, a much finer grid, exact integrals on the same density, and dropping fewer nearly dependent functions each moved r²SCAN's repulsion by at most 0.004 eV, and at most 0.7%.", "lab_check": "This sort of pair hasn't been checked against measurements, which we have only for pairs of noble gases. Pairs of noble gases missed our check against 26 curves of 14 pairs, which were fitted to the scattering of fast beams between 1954 and 1974, and mostly come from one review (Leonas, Sov. Phys. Usp. 15, 266 (1973)). At the middles of those curves, from 0.4 to 78 eV, r²SCAN's closest approach is off by a mean 5.4% (the mark was 5%, the signed mean is +3.7% and the worst 13%), CCSD(T)'s by 5.4% and the ZBL formula's by 9.7%. In its changes between pairs, of a mean 0.61 Å, r²SCAN is off by 21% (the mark was a third), with the right sign in 219 of the 222 over 0.1 Å.", "doubts": ["All the methods lack spin–orbit coupling, which is strong in Ta. In rough tests of six pairs with W, Pt, Pb or Bi (smeared r²SCAN without spin, in the double-zeta basis), it raised the repulsion by 8 to 48% at 2 to 5 eV, and moved it by up to 5% near 35 eV, and by at most 0.6% over 200 eV. So the last few eV are probably too low, and the free atom's spin needn't be the real one's."], "free_atoms_in_r²SCAN": {"Ta": {"spin": 3, "highest_filled_level_eV": -4.72}}, "energies_eV": [{"distance_Å": 0.4, "r²SCAN": 10117.7, "LDA": 10100.3, "PBE0": 10111.7, "ωB97M-V": 10116.8, "Hartree–Fock": 10111.7, "ZBL": 11941.3, "Kr–C": 10053.3, "Molière": 12392.8}, {"distance_Å": 0.45, "r²SCAN": 7050.3, "LDA": 7035.4, "PBE0": 7047.1, "ωB97M-V": 7051.3, "Hartree–Fock": 7052.7, "ZBL": 8367.8, "Kr–C": 6935.2, "Molière": 8867.9}, {"distance_Å": 0.5, "r²SCAN": 4958.7, "LDA": 4946.4, "PBE0": 4955.9, "ωB97M-V": 4959.2, "Hartree–Fock": 4959.2, "ZBL": 5999.4, "Kr–C": 4894.8, "Molière": 6438.4}, {"distance_Å": 0.6, "r²SCAN": 2517.3, "LDA": 2508.4, "PBE0": 2515.7, "ωB97M-V": 2517.8, "Hartree–Fock": 2517.2, "ZBL": 3251.3, "Kr–C": 2572.3, "Molière": 3501.6}, {"distance_Å": 0.7, "r²SCAN": 1343.8, "LDA": 1337.1, "PBE0": 1342.9, "ωB97M-V": 1344.6, "Hartree–Fock": 1344.8, "ZBL": 1858.1, "Kr–C": 1425.0, "Molière": 1961.5}, {"distance_Å": 0.8, "r²SCAN": 753.7, "LDA": 748.1, "PBE0": 753.4, "ωB97M-V": 755.0, "Hartree–Fock": 757.4, "ZBL": 1105.2, "Kr–C": 819.0, "Molière": 1122.1}, {"distance_Å": 0.9, "r²SCAN": 433.6, "LDA": 428.9, "PBE0": 433.8, "ωB97M-V": 435.2, "Hartree–Fock": 439.0, "ZBL": 678.9, "Kr–C": 483.1, "Molière": 652.2}, {"distance_Å": 1.0, "r²SCAN": 254.4, "LDA": 250.4, "PBE0": 254.8, "ωB97M-V": 256.0, "Hartree–Fock": 260.7, "ZBL": 428.7, "Kr–C": 290.4, "Molière": 383.8}, {"distance_Å": 1.1, "r²SCAN": 151.3, "LDA": 147.7, "PBE0": 151.8, "ωB97M-V": 152.9, "Hartree–Fock": 158.1, "ZBL": 277.4, "Kr–C": 177.0, "Molière": 228.1}, {"distance_Å": 1.2, "r²SCAN": 90.15, "LDA": 86.88, "PBE0": 90.66, "ωB97M-V": 91.74, "Hartree–Fock": 97.18, "ZBL": 183.5, "Kr–C": 109.1, "Molière": 136.8}, {"distance_Å": 1.3, "r²SCAN": 53.07, "LDA": 49.97, "PBE0": 53.51, "ωB97M-V": 54.58, "Hartree–Fock": 60.08, "ZBL": 123.7, "Kr–C": 67.76, "Molière": 82.54}, {"distance_Å": 1.4, "r²SCAN": 30.3, "LDA": 27.33, "PBE0": 30.67, "ωB97M-V": 31.74, "Hartree–Fock": 37.19, "ZBL": 84.97, "Kr–C": 42.39, "Molière": 50.12}, {"distance_Å": 1.5, "r²SCAN": 16.41, "LDA": 13.56, "PBE0": 16.74, "ωB97M-V": 17.81, "Hartree–Fock": 22.99, "ZBL": 59.29, "Kr–C": 26.67, "Molière": 30.59}, {"distance_Å": 1.6, "r²SCAN": 7.794, "LDA": 5.337, "PBE0": 8.226, "ωB97M-V": 9.508, "Hartree–Fock": 14.06, "ZBL": 41.95, "Kr–C": 16.86, "Molière": 18.75}, {"distance_Å": 1.8, "r²SCAN": -0.528, "LDA": -2.826, "PBE0": -0.053, "ωB97M-V": 1.098, "Hartree–Fock": 5.04, "ZBL": 21.77, "Kr–C": 6.815, "Molière": 7.126}, {"distance_Å": 2.0, "r²SCAN": -3.449, "LDA": -5.666, "PBE0": -2.921, "ωB97M-V": -1.575, "Hartree–Fock": 1.995, "ZBL": 11.73, "Kr–C": 2.791, "Molière": 2.742}], "closest_approach": {"about": "The turning point of a head-on collision with that energy in the centre-of-mass frame, by interpolating each method's energies.", "values": [{"energy_eV": 1, "distance_Å": {"r²SCAN": 1.743, "LDA": 1.681, "PBE0": 1.759, "ωB97M-V": 1.805, "ZBL": 2.874, "Kr–C": 2.233, "Molière": 2.214}, "formulas'_errors_in_%_of_r²SCAN's_distance": {"ZBL": 64.9, "Kr–C": 28.1, "Molière": 27.0}, "of_the_methods_but_Hartree–Fock": {"spread_in_%_of_r²SCAN's_distance": 7.1, "against_ZBL": "all stop the atoms closer together"}}, {"energy_eV": 3, "distance_Å": {"r²SCAN": 1.689, "LDA": 1.64, "PBE0": 1.7, "ωB97M-V": 1.731, "Hartree–Fock": 1.91, "ZBL": 2.472, "Kr–C": 1.984, "Molière": 1.981}, "formulas'_errors_in_%_of_r²SCAN's_distance": {"ZBL": 46.3, "Kr–C": 17.4, "Molière": 17.3}, "of_the_methods_but_Hartree–Fock": {"spread_in_%_of_r²SCAN's_distance": 5.4, "against_ZBL": "all stop the atoms closer together"}}, {"energy_eV": 10, "distance_Å": {"r²SCAN": 1.569, "LDA": 1.537, "PBE0": 1.575, "ωB97M-V": 1.593, "Hartree–Fock": 1.666, "ZBL": 2.053, "Kr–C": 1.715, "Molière": 1.73}, "formulas'_errors_in_%_of_r²SCAN's_distance": {"ZBL": 30.8, "Kr–C": 9.3, "Molière": 10.2}, "of_the_methods_but_Hartree–Fock": {"spread_in_%_of_r²SCAN's_distance": 3.5, "against_ZBL": "all stop the atoms closer together"}}, {"energy_eV": 30, "distance_Å": {"r²SCAN": 1.402, "LDA": 1.385, "PBE0": 1.404, "ωB97M-V": 1.41, "Hartree–Fock": 1.445, "ZBL": 1.701, "Kr–C": 1.474, "Molière": 1.504}, "formulas'_errors_in_%_of_r²SCAN's_distance": {"ZBL": 21.3, "Kr–C": 5.2, "Molière": 7.3}, "of_the_methods_but_Hartree–Fock": {"spread_in_%_of_r²SCAN's_distance": 1.8, "against_ZBL": "all stop the atoms closer together"}}, {"energy_eV": 100, "distance_Å": {"r²SCAN": 1.18, "LDA": 1.174, "PBE0": 1.181, "ωB97M-V": 1.183, "Hartree–Fock": 1.194, "ZBL": 1.356, "Kr–C": 1.218, "Molière": 1.262}, "formulas'_errors_in_%_of_r²SCAN's_distance": {"ZBL": 14.9, "Kr–C": 3.2, "Molière": 6.9}, "of_the_methods_but_Hartree–Fock": {"spread_in_%_of_r²SCAN's_distance": 0.8, "against_ZBL": "all stop the atoms closer together"}}, {"energy_eV": 300, "distance_Å": {"r²SCAN": 0.969, "LDA": 0.966, "PBE0": 0.969, "ωB97M-V": 0.97, "Hartree–Fock": 0.973, "ZBL": 1.082, "Kr–C": 0.994, "Molière": 1.047}, "formulas'_errors_in_%_of_r²SCAN's_distance": {"ZBL": 11.7, "Kr–C": 2.6, "Molière": 8.1}, "of_the_methods_but_Hartree–Fock": {"spread_in_%_of_r²SCAN's_distance": 0.4, "against_ZBL": "all stop the atoms closer together"}}, {"energy_eV": 1000, "distance_Å": {"r²SCAN": 0.75, "LDA": 0.749, "PBE0": 0.75, "ωB97M-V": 0.751, "Hartree–Fock": 0.751, "ZBL": 0.82, "Kr–C": 0.763, "Molière": 0.821}, "formulas'_errors_in_%_of_r²SCAN's_distance": {"ZBL": 9.3, "Kr–C": 1.7, "Molière": 9.4}, "of_the_methods_but_Hartree–Fock": {"spread_in_%_of_r²SCAN's_distance": 0.2, "against_ZBL": "all stop the atoms closer together"}}, {"energy_eV": 3000, "distance_Å": {"r²SCAN": 0.573, "LDA": 0.573, "PBE0": 0.573, "ωB97M-V": 0.573, "Hartree–Fock": 0.573, "ZBL": 0.614, "Kr–C": 0.575, "Molière": 0.626}, "formulas'_errors_in_%_of_r²SCAN's_distance": {"ZBL": 7.1, "Kr–C": 0.3, "Molière": 9.2}, "of_the_methods_but_Hartree–Fock": {"spread_in_%_of_r²SCAN's_distance": 0.1, "against_ZBL": "all stop the atoms closer together"}}]}, "momentum_transfer_cross_section": {"about": "The classical scattering integral of 1 − cos θ over the impact area, at that energy in the centre-of-mass frame, by our own quadrature. A calculated curve counts only where it's positive, so the pair's attraction is left out. The nuclear stopping is the energy that the moving atom loses to one at rest, integrated over the impact area, and so is that area times half its loss in a head-on collision. It's for the elements' mean masses, and leaves out electronic stopping.", "values": [{"energy_eV": 100, "area_Å²": {"r²SCAN": 4.91, "LDA": 4.85, "PBE0": 4.92, "ωB97M-V": 4.93, "ZBL": 6.59, "Kr–C": 5.21, "Molière": 5.53}, "formulas'_errors_in_%_of_r²SCAN's_area": {"ZBL": 34.3, "Kr–C": 6.2, "Molière": 12.7}, "nuclear_stopping": {"Ta on Ta": {"energy_in_the_laboratory_eV": 200, "eV_Å²": {"r²SCAN": 491.0, "ZBL": 659.0}}}}, {"energy_eV": 300, "area_Å²": {"r²SCAN": 3.38, "LDA": 3.36, "PBE0": 3.39, "ωB97M-V": 3.39, "ZBL": 4.26, "Kr–C": 3.55, "Molière": 3.89}, "formulas'_errors_in_%_of_r²SCAN's_area": {"ZBL": 25.8, "Kr–C": 4.9, "Molière": 14.9}, "nuclear_stopping": {"Ta on Ta": {"energy_in_the_laboratory_eV": 600, "eV_Å²": {"r²SCAN": 1020.0, "ZBL": 1280.0}}}}, {"energy_eV": 1000, "area_Å²": {"r²SCAN": 2.08, "LDA": 2.08, "PBE0": 2.08, "ωB97M-V": 2.08, "ZBL": 2.51, "Kr–C": 2.16, "Molière": 2.47}, "formulas'_errors_in_%_of_r²SCAN's_area": {"ZBL": 20.4, "Kr–C": 3.9, "Molière": 18.5}, "nuclear_stopping": {"Ta on Ta": {"energy_in_the_laboratory_eV": 2000, "eV_Å²": {"r²SCAN": 2080.0, "ZBL": 2510.0}}}}, {"energy_eV": 3000, "area_Å²": {"r²SCAN": 1.25, "LDA": 1.24, "PBE0": 1.24, "ωB97M-V": 1.25, "ZBL": 1.45, "Kr–C": 1.27, "Molière": 1.49}, "formulas'_errors_in_%_of_r²SCAN's_area": {"ZBL": 16.4, "Kr–C": 1.9, "Molière": 20.0}, "nuclear_stopping": {"Ta on Ta": {"energy_in_the_laboratory_eV": 6000, "eV_Å²": {"r²SCAN": 3740.0, "ZBL": 4350.0}}}}]}, "electronic_states": {"about": "In r²SCAN. The screening is the energy as a share of the bare nuclei's repulsion. The spin is the excess of electrons with one spin over those with the other, or 2S. Where S² is well over S(S + 1), the determinant mixes several spin states, and its spin needn't be the true ground state's. Other methods' spins are given where their lowest configuration's differs. A dipole is positive if the second atom's end is. The next configuration's energy is over the lowest's, and is given only where one that was run lies within 1 eV. It has to differ in its numbers of σ, π, δ or φ electrons, or of doubly filled orbitals.", "values": [{"distance_Å": 0.4, "screening": 0.0527, "electrons": "49 σ, 60 π, 28 δ, 9 φ", "spin": 2, "S²": 2.01, "highest_filled_level_eV": -3.44, "next_configuration_eV": 0.55, "starts_tried": 22}, {"distance_Å": 0.45, "screening": 0.0413, "electrons": "48 σ, 62 π, 28 δ, 8 φ", "spin": 2, "S²": 2.01, "highest_filled_level_eV": -3.16, "spin_in_other_methods": {"PBE0": 4, "ωB97M-V": 4, "Hartree–Fock": 4}, "next_configuration_eV": 0.29, "starts_tried": 21}, {"distance_Å": 0.5, "screening": 0.0323, "electrons": "49 σ, 61 π, 28 δ, 8 φ", "spin": 0, "S²": 1.01, "highest_filled_level_eV": -2.13, "spin_in_other_methods": {"Hartree–Fock": 2}, "next_configuration_eV": 0.03, "starts_tried": 17}, {"distance_Å": 0.6, "screening": 0.0197, "electrons": "50 σ, 60 π, 28 δ, 8 φ", "spin": 0, "S²": 0.0, "highest_filled_level_eV": -4.81, "starts_tried": 7}, {"distance_Å": 0.7, "screening": 0.0123, "electrons": "50 σ, 60 π, 28 δ, 8 φ", "spin": 0, "S²": 0.0, "highest_filled_level_eV": -5.07, "starts_tried": 6}, {"distance_Å": 0.8, "screening": 0.00786, "electrons": "50 σ, 60 π, 28 δ, 8 φ", "spin": 0, "S²": 0.0, "highest_filled_level_eV": -5.94, "starts_tried": 5}, {"distance_Å": 0.9, "screening": 0.00509, "electrons": "50 σ, 60 π, 28 δ, 8 φ", "spin": 0, "S²": 0.0, "highest_filled_level_eV": -5.49, "starts_tried": 5}, {"distance_Å": 1.0, "screening": 0.00332, "electrons": "50 σ, 60 π, 28 δ, 8 φ", "spin": 0, "S²": 0.0, "highest_filled_level_eV": -5.01, "starts_tried": 5}, {"distance_Å": 1.1, "screening": 0.00217, "electrons": "50 σ, 60 π, 28 δ, 8 φ", "spin": 0, "S²": 0.0, "highest_filled_level_eV": -4.76, "starts_tried": 6}, {"distance_Å": 1.2, "screening": 0.00141, "electrons": "50 σ, 60 π, 28 δ, 8 φ", "spin": 0, "S²": 0.0, "highest_filled_level_eV": -4.66, "starts_tried": 30}, {"distance_Å": 1.3, "screening": 0.000899, "electrons": "50 σ, 60 π, 28 δ, 8 φ", "spin": 0, "S²": 0.0, "highest_filled_level_eV": -4.1, "starts_tried": 38}, {"distance_Å": 1.4, "screening": 0.000553, "electrons": "50 σ, 60 π, 28 δ, 8 φ", "spin": 0, "S²": 0.0, "highest_filled_level_eV": -3.45, "starts_tried": 38}, {"distance_Å": 1.5, "screening": 0.000321, "electrons": "50 σ, 60 π, 28 δ, 8 φ", "spin": 0, "S²": 0.0, "highest_filled_level_eV": -3.04, "spin_in_other_methods": {"Hartree–Fock": 2}, "next_configuration_eV": 0.38, "starts_tried": 44}, {"distance_Å": 1.6, "screening": 0.000163, "electrons": "51 σ, 60 π, 27 δ, 8 φ", "spin": 2, "S²": 2.0, "highest_filled_level_eV": -3.82, "next_configuration_eV": 0.38, "starts_tried": 44}, {"distance_Å": 1.8, "screening": -1.24e-05, "electrons": "52 σ, 60 π, 26 δ, 8 φ", "spin": 0, "S²": 1.42, "highest_filled_level_eV": -4.0, "spin_in_other_methods": {"LDA": 2, "PBE0": 2, "ωB97M-V": 2, "Hartree–Fock": 4}, "next_configuration_eV": 0.07, "starts_tried": 41}, {"distance_Å": 2.0, "screening": -8.99e-05, "electrons": "52 σ, 60 π, 26 δ, 8 φ", "spin": 0, "S²": 1.34, "highest_filled_level_eV": -4.03, "spin_in_other_methods": {"LDA": 2, "PBE0": 2, "ωB97M-V": 2}, "next_configuration_eV": 0.31, "starts_tried": 45}]}, "convergence_with_the_basis": [{"distance_Å": 0.6, "r²SCAN_eV": {"double_zeta": 2537.1, "triple_zeta": 2517.3, "quadruple_zeta": 2511.9}, "triple_over_quadruple_in_%": 0.2}, {"distance_Å": 1.0, "r²SCAN_eV": {"double_zeta": 260.2, "triple_zeta": 254.4, "quadruple_zeta": 251.3}, "triple_over_quadruple_in_%": 1.2}, {"distance_Å": 1.4, "r²SCAN_eV": {"double_zeta": 30.74, "triple_zeta": 30.3, "quadruple_zeta": 29.47}, "triple_over_quadruple_in_%": 2.8}, {"distance_Å": 1.6, "r²SCAN_eV": {"double_zeta": 8.061, "triple_zeta": 7.794, "quadruple_zeta": 7.478}, "triple_over_quadruple_in_%": 4.2}], "against_VASP": {"about": "How close VASP's PAW files can come. These are other runs than those above: r²SCAN without spin and with Fermi smearing of 0.3 eV, for the pair and its atoms, so that both codes treat spin and occupations alike. The values are free energies. VASP had its PBE-made files, a cubic box of 11 Å and the stated cutoff. Its error is against PySCF with all electrons, and includes those of its frozen cores, its overlapping spheres, its cutoff and its box, and that of PySCF's basis. The box's reached 3.5% in tests with Cs, at 3 eV. VASP's error is given as a percentage only where the all-electron repulsion is over 3 eV. A null is a run that didn't converge or finish, as VASP's may not where its spheres overlap far.", "values": [{"distance_Å": 1.2, "all_electrons_eV": 88.32, "VASP_eV": {"Ta at 400 eV": 4.859, "Ta_pv at 400 eV": 91.97, "Ta_sv_GW at 900 eV": 95.08}, "error_in_%": {"Ta at 400 eV": -94.5, "Ta_pv at 400 eV": 4.1, "Ta_sv_GW at 900 eV": 7.7}}, {"distance_Å": 1.3, "all_electrons_eV": 51.22, "VASP_eV": {"Ta at 400 eV": -1.226, "Ta_pv at 400 eV": 54.86, "Ta_sv_GW at 900 eV": 56.72}, "error_in_%": {"Ta at 400 eV": -102.4, "Ta_pv at 400 eV": 7.1, "Ta_sv_GW at 900 eV": 10.7}}, {"distance_Å": 1.4, "all_electrons_eV": 28.38, "VASP_eV": {"Ta at 400 eV": -4.704, "Ta_pv at 400 eV": 30.61, "Ta_sv_GW at 900 eV": 31.81}, "error_in_%": {"Ta at 400 eV": -116.6, "Ta_pv at 400 eV": 7.9, "Ta_sv_GW at 900 eV": 12.1}}, {"distance_Å": 1.5, "all_electrons_eV": 14.29, "VASP_eV": {"Ta at 400 eV": -6.49, "Ta_pv at 400 eV": 15.35, "Ta_sv_GW at 900 eV": 16.21}, "error_in_%": {"Ta at 400 eV": -145.4, "Ta_pv at 400 eV": 7.5, "Ta_sv_GW at 900 eV": 13.4}}, {"distance_Å": 1.6, "all_electrons_eV": 5.669, "VASP_eV": {"Ta at 400 eV": -7.249, "Ta_pv at 400 eV": 6.068, "Ta_sv_GW at 900 eV": 6.704}, "error_in_%": {"Ta at 400 eV": -227.9, "Ta_pv at 400 eV": 7.0, "Ta_sv_GW at 900 eV": 18.3}}, {"distance_Å": 1.8, "all_electrons_eV": -2.689, "VASP_eV": {"Ta at 400 eV": -7.438, "Ta_pv at 400 eV": -2.644, "Ta_sv_GW at 900 eV": -2.409}}, {"distance_Å": 2.0, "all_electrons_eV": -5.507, "VASP_eV": {"Ta at 400 eV": -7.106, "Ta_pv at 400 eV": -5.452, "Ta_sv_GW at 900 eV": -5.452}}, {"distance_Å": 2.2, "all_electrons_eV": -5.933, "VASP_eV": {"Ta at 400 eV": -6.421, "Ta_pv at 400 eV": -5.873, "Ta_sv_GW at 900 eV": -5.911}}, {"distance_Å": 2.4, "all_electrons_eV": -5.389, "VASP_eV": {"Ta at 400 eV": -5.5, "Ta_pv at 400 eV": -5.329, "Ta_sv_GW at 900 eV": -5.357}}]}, "notes_on_the_results": {"doubts": ["It has no MP2 or CCSD(T), since these atoms' levels have no common gap under which to freeze their cores and leave few enough electrons."]}, "run_times": ["a free atom's levels in PySCF, in r²SCAN and then Hartree–Fock, to choose its frozen core (1 atoms): 37 s on 16 vCPUs (AMD EPYC).", "all-electron runs of a free atom in PySCF: a search of its configurations in r²SCAN, and then LDA, PBE0, ωB97M-V, Hartree–Fock (1 atoms): 311 s on 16 vCPUs (AMD EPYC).", "all-electron runs of the pair at each distance in PySCF: a search of its configurations in r²SCAN, and then LDA, PBE0, ωB97M-V, Hartree–Fock (2 atoms): 27,347 s on 32 vCPUs (Intel Xeon).", "a search of the pair's configurations, in all-electron Hartree–Fock in PySCF (2 atoms): 11,473 s on 32 vCPUs (AMD EPYC).", "all-electron runs of a free atom in PySCF, from each high-spin filling of its s and d orbitals: r²SCAN, LDA, PBE0, ωB97M-V, Hartree–Fock (1 atoms): 191 s on 16 vCPUs (AMD EPYC).", "all-electron r²SCAN single points without spin in PySCF, of the pair and its atoms (2 atoms): 632 s on 16 vCPUs (AMD EPYC)."]}